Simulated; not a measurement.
{"formula": "Ba2AgZn3Ga4", "space_group": "P-4m2", "property": "relaxed structure and formation energy", "method": {"name": "r²SCAN", "program": "dft", "known_error": "On alloys and other crystals with few anions or none in our tests, it missed measured formation enthalpies by 0.05 eV per atom and volumes by 1.5% on average. Its competing phases and elements may have used any of our builds. Put on one zero, their energies agreed within 0.13 meV per atom in nine of ten, but about one magnetic run in fifty ended in another state."}, "notes": ["A learned potential took the relaxation's first steps, and DFT finished it. No distortion of lower symmetry was looked for, except any that an order of spins or orbitals brings, so the crystal may be unstable against one.", "The hull is built from a list of measured and predicted phases of these elements, in the same method. Most of those were relaxed by a learned potential and then loosely by DFT, which in a few left the potential's cell as it was.", "In our tests the cohesive energies of 22 transition metals missed by 0.4 eV per atom on average, and a compound carries its elements' errors in proportion.", "The states at the Fermi level are averaged over about 0.1 eV.", "A label such as Zn1 counts that element's sites, in the structure's order.", "The formation energy is relative to bcc Ba, fcc Ag, hcp Zn and α-Ga.", "Our list of phases has no other structure of this formula, so none was compared."], "structure": {"cell": {"a": 4.551, "c": 10.797}, "sites": [["Ba", "2g", 0, 0.5, 0.2509], ["Ag", "1a", 0, 0, 0], ["Zn", "1b", 0.5, 0.5, 0], ["Zn", "2g", 0, 0.5, 0.6264], ["Ga", "1c", 0.5, 0.5, 0.5], ["Ga", "1d", 0, 0, 0.5], ["Ga", "2g", 0, 0.5, 0.8745]], "relaxed_in": "r²SCAN", "before_relaxation": {"source": "a calculated one from the Alexandria database", "space_group": "P-4m2", "cell": {"a": 4.55, "c": 11.188}, "sites": [["Ba", "2g", 0, 0.5, 0.2509], ["Ag", "1a", 0, 0, 0], ["Zn", "1b", 0.5, 0.5, 0], ["Zn", "2g", 0, 0.5, 0.6278], ["Ga", "1c", 0.5, 0.5, 0.5], ["Ga", "1d", 0, 0, 0.5], ["Ga", "2g", 0, 0.5, 0.8719]]}}, "values": {"formation_energy_eV_per_atom": -0.348, "energy_above_hull_meV_per_atom": 50, "cohesive_energy_eV_per_atom": 2.62, "band_gap_eV": 0.0, "states_at_fermi_level_per_eV_per_atom": 0.5, "unenhanced_sommerfeld_coefficient_mJ_per_K2_per_mol_of_atoms": 1.17, "density_g_per_cm3": 6.37, "volume_Å3_per_atom": 22.36, "magnetic_order": "none", "dimensions_of_bonding": 3, "is_polar": false, "nearest_neighbours_Å": {"Ag–Ga": 2.65, "Zn–Ga": 2.65, "Ba–Zn": 3.48}, "neighbours": {"Ba": "6 Zn (4 at 3.48 and 2 at 3.54 Å), 8 Ga (4 at 3.49 and 4 at 3.52 Å) and 2 Ag at 3.54 Å", "Ag": "4 Ga at 2.65 Å, 4 Zn at 3.22 Å and 4 Ba at 3.54 Å", "Zn1": "4 Ga at 2.65 Å, 4 Ag at 3.22 Å and 4 Ba at 3.54 Å [distorted cuboctahedron]", "Zn2": "5 Ga (4 at 2.65 and 1 at 2.68 Å) and 4 Ba at 3.48 Å", "Ga1 and Ga2": "4 Zn at 2.65 Å, 4 Ga at 3.22 Å and 4 Ba at 3.52 Å", "Ga3": "2 Ag at 2.65 Å, 3 Zn (2 at 2.65 and 1 at 2.68 Å) and 4 Ba at 3.49 Å"}, "lowest_mixture_of_other_formulas": [{"formula": "BaGa2", "space_group": "P6/mmm", "share_of_atoms": 0.292, "formation_energy_eV_per_atom": -0.577, "structure_is_from": "the Materials Project"}, {"formula": "BaGa4", "space_group": "I4/mmm", "share_of_atoms": 0.256, "formation_energy_eV_per_atom": -0.509, "structure_is_from": "the Materials Project"}, {"formula": "BaZn13", "space_group": "Fm-3c", "share_of_atoms": 0.251, "formation_energy_eV_per_atom": -0.216, "structure_is_from": "the Materials Project"}, {"formula": "BaAg3Zn2", "space_group": "Cmcm", "share_of_atoms": 0.2, "formation_energy_eV_per_atom": -0.225, "structure_is_from": "OQMD"}], "energy_above_that_mixture_meV_per_atom": 50}, "notes_on_the_results": {"notes": ["No lower state came from starting with parallel spins."]}, "run_times": {"relaxation_and_ground_state": ["The learned potential PET-MAD, first guess at the structure, which DFT may not use (10 atoms): 16 s on 4 vCPUs (Intel Xeon).", "r²SCAN single point, 5 runs (10 atoms): from 12 s (144 k-points, light settings) to 28 s (384 k-points) on 4 vCPUs (AMD EPYC), summing to 1.8 min.", "r²SCAN relaxation, 2 runs (10 atoms): 14 s (192 k-points, 5 steps) and 15 s (384 k-points, 4 steps) on 16 vCPUs (AMD EPYC).", "r²SCAN single point with band energies (10 atoms, 196 k-points, bands at 121 k-points): 14 s on 16 vCPUs (AMD EPYC).", "Together these used 20 vCPU-minutes."]}}